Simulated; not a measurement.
{"material": "perovskite GdScO₃, as a (110) film at 0% biaxial strain", "wanted": "its permittivity, soft modes and gap, as a capacitor's dielectric", "series": ["perovskite AScO₃, as a (110) film at 0% biaxial strain: A changes", "perovskite GdScO₃, as a (hkl) film at 0% biaxial strain: the film's plane changes", "perovskite GdScO₃, as a (110) film under biaxial strain: the strain changes"], "method": "Plane-wave PAW DFT in VASP 6.6.1 (a patched build, r10), at 0 K and without spin, in a neutral periodic cell, Gd₄Sc₄O₁₂. It has a cutoff of 600 eV, mostly the GW potentials, a correction for Pulay stress, and 16 k-points, moved a quarter of a step off Γ. The 4f shell of Gd is held in the core. The learned potential PET-MAD searched for distortions from 34 shaken starts, in 2 orientations, and PBEsol relaxed its lowest 2 minima and went on from the lowest. Each functional relaxed the atoms and the lattice itself, and went on downhill wherever a vibration at Γ was unstable, alone or with a strain, whose stiffness was taken from the learned potential. So only distortions with this cell's period were tried. The film is a bulk cell with no surfaces, which can stretch and shear out of its plane. Its strain is counted from the stress-free cell's lattice in the same functional, made cubic at its own volume, and is positive in tension. Force constants are by central differences: along all 57 directions in PBEsol, and along the soft and polar ones (9 in r²SCAN+rVV10 and 9 in the LDA) in the others, with PBEsol's between the rest. Optical permittivities and Born charges are by perturbation theory, which VASP doesn't have for meta-GGAs. So each permittivity that is labelled r²SCAN+rVV10 has that functional's structure and forces, but PBEsol's optical part and Born charges on that structure. For fields of 1 MV/cm, the atoms are relaxed at fixed strain under the field's forces on their zero-field Born charges, with the symmetry that the field leaves. Gaps are on a finer mesh through Γ. A hybrid's is for the r²SCAN+rVV10 structure, as PBEsol's gap there plus the hybrid's change from it on a coarse mesh. The dielectric-dependent hybrid is PBE0 with its share of exact exchange set to 1 over PBEsol's mean optical permittivity there.", "definitions": "Permittivities are relative and at fixed strain, for one domain with classical ions at 0 K, and have no part from moving walls, hopping defects or carriers. a, b and c are the conventional axes of the ideal perovskite structure, as this cell deforms them. Where it shears them, values along a, b and c are along the three perpendicular directions that lie nearest to them. A mean is a third of the trace. A numerical range is for every force constant being 0.1 eV/Å² stiffer or softer, and a permittivity is given as over a value where a direction that carries a dipole is too flat to resolve. The permittivity between two fields is the change in electric displacement over the change in field, each applied to the relaxed cell. An axis's soft mode is the lowest transverse vibration that gives at least a tenth of the ions' permittivity along it, or else the one that gives most. Where several give about a tenth, a slight change in the forces can change which that is. Even with no strain, a film's plane can split equal vibrations, and so their share. Vibrations within 5 per cm of each other count as one. A negative frequency is an imaginary one. A polar distortion is one that allows a polarisation which the ions on their ideal sites wouldn't, and may be only a dopant's off-centring. Shifts are from the nearest ideal sites, less the anions' mean shift. Their polarisation has no part from the electrons, and includes that of the atoms that move around a dopant or vacancy, which isn't ferroelectricity. Space groups hold within 0.012 Å, and coordinations are Hoppe's effective ones. A cell's framework is the bonds of the cations on Sc's sites, up to 1.3 times each one's mean length. The cell counts as its phase while it keeps most of the ideal framework's bonds, gains few others, and keeps roughly its shape, so it may be tilted, distorted, or rebuilt around a dopant.", "known_errors": ["Against measurements, where the first method is judged by marks that were set beforehand. In these checks alone, a cell with any polar distortion counts as having a 1/ε of 0, since none of the measured crystals is ferroelectric.", "1/ε of zirconates, hafnates, scandates and like perovskites at room temperature, in r²SCAN+rVV10, PBEsol and the LDA: 22 values are off by a mean 10%, 13% and 11%, or with signs −2.5%, −8% and −2.3% (mark 20%). That passes.", "1/ε between undoped oxides or their axes, in r²SCAN+rVV10, PBEsol and the LDA: 20 changes are off by 23%, 24% and 26% of their mean size (mark 50%); the sign is right in 20, 20 and 20 of 20 (mark 80%). That passes. Scored again afterwards, with each polar cell's own permittivity: 20 changes are off by 24%, 26% and 26% of their mean size; the sign is right in 20, 19 and 20 of 20.", "Anatase's soft mode under strain, with no measurement on strained rutile, in r²SCAN+rVV10, PBEsol and the LDA: 3 changes are off by 113%, 121% and 62% of their mean size (mark 50%); the sign is right in 3, 3 and 3 of 3 (mark 100%). That misses.", "The permittivity in a field has no check against measurements for such oxides.", "Undoped oxides' soft modes at room temperature, in r²SCAN+rVV10, PBEsol and the LDA: 11 values are off by a mean 17%, 27% and 15%, or with signs −14%, −27% and −9% (mark 15%). That misses.", "Lattice constants from rutile to RuO₂, IrO₂ and SnO₂, in r²SCAN+rVV10, PBEsol and the LDA: 6 changes are off by 10%, 17% and 16% of their mean size (mark 20%); the sign is right in 6, 6 and 6 of 6 (mark 100%). That passes.", "Undoped oxides' lattice constants at room temperature, in r²SCAN+rVV10, PBEsol and the LDA: 12 values are off by a mean 0.2%, 0.3% and 1.2%, or with signs −0.2%, −0.3% and −1.2% (mark 0.5%). That passes.", "Undoped oxides' optical permittivity, which for the first method is PBEsol's on its structure, in r²SCAN+rVV10, PBEsol and the LDA: 7 values are off by a mean 15%, 16% and 15%, or with signs 15%, 16% and 15% (mark 10%). That misses.", "Undoped oxides' gaps, mostly optical ones, in HSE06, the dielectric-dependent hybrid, r²SCAN+rVV10, PBEsol and the LDA: 18 values are off by a mean 8%, 6%, 29%, 42% and 40%, or with signs −2.6%, 3.0%, −29%, −42% and −40% (mark 10%); 11 changes are off by 38%, 20%, 38%, 48% and 43% of their mean size (mark 50%); the sign is right in 10, 11, 10, 9 and 10 of 11 (mark 80%). That passes.", "A ferroelectric cell's permittivity is that of one frozen domain. So a dopant or strain that makes it more polar can lower it here, and yet raise it at room temperature, by bringing the Curie point nearer. No such permittivity has a check against measurements.", "A finer k-mesh moved a soft mode's force constant by up to 0.1 eV/Å² in rutile, anatase and SrTiO₃, which is about 3% of a permittivity of 100, and 30% of one of 1,000. Equivalent axes can differ by as much. Four cases were repeated whole on finer meshes, which moved their gaps by under 1%.", "In the first 63 repeats in Quantum ESPRESSO, with other potentials, PBEsol's 1/ε differed by a median 3%. Soft crystals differed more: KTaO₃'s permittivity was about 330 here and 2,500 there, and BaO's 109 and 75.", "The learned potential slightly favours polar forms. Of the first 135 cells that were searched again from another seed, two ended lower, by 1 and 4 meV per formula unit. "], "static_permittivity_normal_to_the_film": {"r²SCAN+rVV10": 26.9, "PBEsol": 28.3, "LDA": 25.9}, "static_permittivity_along_a_b_c": {"r²SCAN+rVV10": [23.5, 29.0, 23.5], "PBEsol": [24.4, 30.2, 24.5], "LDA": [23.2, 27.4, 23.0]}, "mean_static_permittivity": {"r²SCAN+rVV10": 25.3, "PBEsol": 26.4, "LDA": 24.5}, "principal_static_permittivities": {"r²SCAN+rVV10": [21.2, 25.7, 29.2], "PBEsol": [22.1, 26.7, 30.4], "LDA": [20.9, 25.2, 27.5]}, "optical_permittivity_along_a_b_c": {"PBEsol on the r²SCAN+rVV10 structure": [4.93, 4.67, 4.94], "PBEsol": [4.93, 4.66, 4.94], "LDA": [4.96, 4.68, 4.96]}, "normal to the film": {"static_permittivity's_numerical_range": {"r²SCAN+rVV10": [26.2, 27.8], "PBEsol": [27.4, 29.2], "LDA": [25.3, 26.6]}, "permittivity_between_fields_of_±1_MV_per_cm": {"r²SCAN+rVV10": 26.9, "PBEsol": 28.2, "LDA": 25.9}, "polarisation_gained_in_each_field_uC_per_cm2": {"r²SCAN+rVV10": [2.3, 2.3], "PBEsol": [2.41, 2.41], "LDA": [2.21, 2.21]}, "energy_stored_in_each_field_J_per_cm3": {"r²SCAN+rVV10": [1.15, 1.15], "PBEsol": [1.2, 1.2], "LDA": [1.1, 1.1]}}, "soft_mode_along_a_b_c_per_cm": {"r²SCAN+rVV10": [167, 122, 167], "PBEsol": [164, 120, 164], "LDA": [170, 130, 170]}, "its_share_of_the_ions'_permittivity": {"r²SCAN+rVV10": [0.27, 0.62, 0.26], "PBEsol": [0.26, 0.6, 0.27], "LDA": [0.27, 0.6, 0.26]}, "the_cell's_lowest_and_highest_optical_vibration_per_cm": {"PBEsol": [80, 664]}, "gap_eV": {"r²SCAN+rVV10": 4.98, "PBEsol": 4.42, "LDA": 4.4, "HSE06": 6.25, "dielectric-dependent hybrid": 6.55}, "dielectric-dependent_hybrid's_share_of_exact_exchange": 0.206, "space_group": {"r²SCAN+rVV10": "P-1", "PBEsol": "P-1", "LDA": "P-1"}, "a_b_c_A": {"r²SCAN+rVV10": [3.949, 3.95, 3.949], "PBEsol": [3.937, 3.942, 3.939], "LDA": [3.907, 3.9, 3.904]}, "angles_deg": {"r²SCAN+rVV10": [88.6, 88.6, 90.0], "PBEsol": [88.5, 88.5, 90.0], "LDA": [88.5, 88.5, 90.0]}, "volume_per_formula_unit_A3": {"r²SCAN+rVV10": 61.56, "PBEsol": 61.09, "LDA": 59.45}, "mean_polar_shift_of_Sc_along_a_b_c_A": {"r²SCAN+rVV10": [0.0, 0.0, 0.0], "PBEsol": [0.0, 0.0, 0.0], "LDA": [0.0, 0.0, 0.0]}, "mean_angle_at_the_anions_that_join_octahedra_deg": {"r²SCAN+rVV10": 141.4, "PBEsol": 141.2, "LDA": 141.4}, "as_a_film": {"normal_along_a_b_c": [0.71, 0.71, -0.02], "mean_stress_in_the_plane_GPa": {"r²SCAN+rVV10": -0.4, "PBEsol": -0.4, "LDA": -0.6}, "energy_over_the_stress-free_cell_meV_per_formula_unit": {"r²SCAN+rVV10": 24.2, "PBEsol": 23.0, "LDA": 24.6}}, "what_explains_them_in_r²SCAN+rVV10": {"by_element": {"Gd": {"mean_bond_A": 2.354, "shortest_bond_A": 2.253, "coordination": 5.9, "largest_shift_A": 0.34, "mean_PBEsol_born_charge_along_a_b_c_e": [4.05, 3.51, 4.05]}, "Sc": {"mean_bond_A": 2.092, "shortest_bond_A": 2.075, "coordination": 6.0, "largest_shift_A": 0.0, "mean_PBEsol_born_charge_along_a_b_c_e": [4.09, 3.94, 4.09]}, "O": {"largest_shift_A": 0.74, "mean_PBEsol_born_charge_along_a_b_c_e": [-2.71, -2.48, -2.71]}}, "framework's_bonds": {"ideal": 24, "lost": 0, "new": 0}, "valence_edge": {"over_the_mean_potential_at_the_oxygen_cores_eV": 121.56, "elements'_shares": {"O": 0.95}}, "conduction_edge": {"over_the_mean_potential_at_the_oxygen_cores_eV": 126.54, "elements'_shares": {"Sc": 0.78, "Gd": 0.13, "O": 0.09}}}, "changes": {"from": "perovskite GdScO₃, stress-free", "1000 over the mean static permittivity": {"r²SCAN+rVV10": -1.4, "PBEsol": -1.2, "LDA": -0.9, "methods_agree_on_the_sign": "yes"}, "the gap, in eV": {"r²SCAN+rVV10": -0.07, "PBEsol": -0.07, "LDA": -0.06, "HSE06": -0.08, "dielectric-dependent hybrid": -0.08, "methods_agree_on_the_sign": "yes"}}, "r²SCAN+rVV10_structure": {"cell_A": [[3.948, -0.001, -3.851], [3.948, -0.001, 4.047], [0.003, -7.897, -0.196]], "fractional_positions": {"Gd": "0.9833 0.9417 0.4973; 0.0167 0.0583 0.0027; 0.5167 0.4418 0.5010; 0.4833 0.5582 0.9990", "Sc": "0.0000 0.5000 0.7500; 0.0000 0.5000 0.2500; 0.5000 0.0000 0.7500; 0.5000 0.0000 0.2500", "O": "0.1236 0.5502 0.4993; 0.8764 0.4498 0.0007; 0.3049 0.3056 0.8135; 0.3763 0.0503 0.5008; 0.3066 0.3038 0.1847; 0.6237 0.9497 0.9992; 0.1955 0.8037 0.8160; 0.1932 0.8056 0.1873; 0.8045 0.1963 0.6840; 0.6951 0.6944 0.6865; 0.8068 0.1944 0.3127; 0.6934 0.6962 0.3153"}}, "run_times": ["a search with the learned potential PET-MAD, 2 runs (20 atoms): 92 to 101 s each on 16 vCPUs (AMD EPYC).", "PBEsol relaxation in VASP, 5 runs (20 atoms): 90 to 215 s each on 16 vCPUs (AMD EPYC, Intel Xeon).", "PBEsol forces on displaced atoms in VASP, 6 runs (20 atoms): 618 to 957 s each on 16 vCPUs (AMD EPYC).", "r²SCAN+rVV10 relaxation in VASP, 2 runs (20 atoms): 675 to 721 s each on 16 vCPUs (AMD EPYC).", "PBEsol permittivity and Born charges by perturbation theory in VASP, 3 runs (20 atoms): 611 to 1,264 s each on 16 vCPUs (AMD EPYC).", "r²SCAN+rVV10 forces on displaced atoms in VASP, 5 runs (20 atoms): 443 to 754 s each on 16 vCPUs (AMD EPYC, Intel Xeon).", "r²SCAN+rVV10 relaxation under constant forces in VASP (20 atoms): 714 s on 16 vCPUs (AMD EPYC).", "r²SCAN+rVV10 levels on a fine mesh in VASP (20 atoms): 213 s on 16 vCPUs (AMD EPYC).", "PBEsol relaxation under constant forces in VASP (20 atoms): 129 s on 16 vCPUs (AMD EPYC).", "PBEsol levels on a fine mesh in VASP, 3 runs (20 atoms): 118 to 207 s each on 16 vCPUs (AMD EPYC, Intel Xeon).", "LDA relaxation in VASP, 2 runs (20 atoms): 166 to 176 s each on 16 vCPUs (AMD EPYC).", "LDA forces on displaced atoms in VASP, 2 runs (20 atoms): 443 to 602 s each on 16 vCPUs (AMD EPYC, Intel Xeon).", "LDA permittivity and Born charges by perturbation theory in VASP (20 atoms): 470 s on 16 vCPUs (AMD EPYC).", "LDA relaxation under constant forces in VASP (20 atoms): 128 s on 16 vCPUs (AMD EPYC).", "LDA levels on a fine mesh in VASP (20 atoms): 162 s on 16 vCPUs (Intel Xeon).", "HSE06 single point in VASP, 2 runs (20 atoms): 416 to 501 s each on 32 vCPUs (AMD EPYC).", "dielectric-dependent hybrid single point in VASP (20 atoms): 366 s on 32 vCPUs (AMD EPYC)."]}